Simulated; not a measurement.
{"formula": "(NH4)2Zn(H2P2O7)2·2H2O", "space_group": "P-1", "property": "spin–orbit splittings at the band edges", "method": {"name": "r²SCAN with spin–orbit coupling", "program": "dft", "known_error": "In our tests on 11 semiconductors with no atom heavier than tellurium, r²SCAN's split-off energies were typically 5% under the measured ones (in Carrier and Wei, arXiv:cond-mat/0403409), while its gaps are usually too narrow, and its spin splittings have had only one test against measurement (Sakano et al., arXiv:1205.3005)."}, "notes": ["The bands, and so the gap, were made self-consistent with spin–orbit coupling, with no atom moved.", "The crystal has an inversion, which with time reversal keeps every level twofold, so no band's spins are split.", "Coordinates of k are in the reciprocal axes of the conventional cell.", "The remaining notes are on the crystal's structure and ground state.", "In a crystal of molecules, the gap in r²SCAN+rVV10 was typically 35 to 45% narrower than by G₀W₀ in our tests."], "values": {"r²SCAN_gap_without_the_coupling_eV": 5.83, "r²SCAN_gap_with_the_coupling_eV": 5.82, "valence_top_at": "zone-boundary point k = (0.5, 0, 0)", "conduction_bottom_at": "Γ", "valence_spin_splitting_meV": 0, "valence_spin_splitting_coefficient_α_eV_Å": 0, "conduction_spin_splitting_meV": 0, "conduction_spin_splitting_coefficient_α_eV_Å": 0}, "structure": {"cell": {"a": 6.951, "b": 7.183, "c": 7.731, "alpha": 79.64, "beta": 68.9, "gamma": 87.53}, "sites": [["N", "2i", 0.4219, 0.7882, 0.1952], ["H", "2i", 0.1051, 0.2084, 0.6621], ["H", "2i", 0.1236, 0.3417, 0.7996], ["H", "2i", 0.2491, 0.4753, 0.0408], ["H", "2i", 0.322, 0.8929, 0.1751], ["H", "2i", 0.3633, 0.6592, 0.1959], ["H", "2i", 0.4392, 0.7857, 0.3225], ["H", "2i", 0.4048, 0.2172, 0.4385], ["H", "2i", 0.4367, 0.1852, 0.9112], ["Zn", "1a", 0, 0, 0], ["P", "2i", 0.1463, 0.2333, 0.2713], ["P", "2i", 0.27, 0.7148, 0.7355], ["O", "2i", 0.046, 0.2348, 0.7907], ["O", "2i", 0.0955, 0.7316, 0.6413], ["O", "2i", 0.1861, 0.1104, 0.1227], ["O", "2i", 0.2092, 0.1554, 0.4358], ["O", "2i", 0.2466, 0.5177, 0.8501], ["O", "2i", 0.255, 0.4309, 0.1744], ["O", "2i", 0.2615, 0.8748, 0.8382], ["O", "2i", 0.4641, 0.7327, 0.5505]], "relaxed_in": "r²SCAN+rVV10", "starting_structure": "a measured one from the Crystallography Open Database"}, "ground_state": {"method": "r²SCAN+rVV10", "program": "dft", "energy_above_hull_meV_per_atom": 1, "magnetic_order": "none"}, "notes_on_the_results": {"notes": ["Without the coupling, neither edge is a threefold level that lies clear of the other bands, so no split-off energy is given.", "The remaining notes are on the crystal's structure and ground state.", "Its volume ends 5% smaller than in the measured structure from which it began. The calculation leaves out thermal and zero-point expansion."]}, "run_times": {"this_property": ["r²SCAN single point, 2 runs (39 atoms): 8 s (36 k-points) and 15 s (120 k-points) on 16 vCPUs (AMD EPYC).", "r²SCAN single point with band energies, 2 runs (39 atoms, 36 k-points): 12 s (bands at 29 k-points) and 18 s (bands at 124 k-points) on 16 vCPUs (AMD EPYC).", "r²SCAN+SOC single point with band energies (39 atoms, 36 k-points, with a search for the band edges over many further k-points): 22 s on 16 vCPUs (AMD EPYC).", "Together these used 20 vCPU-minutes."]}}